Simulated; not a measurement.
{"material": "rock-salt MgO with 1 Be for Mg in 16 formula units, as a (001) film clamped to the lattice of TiN", "wanted": "its permittivity, soft modes and gap, as a capacitor's dielectric", "series": ["rock-salt MgO with 1 Be for Mg in 16 formula units, as a (hkl) film clamped to the lattice of TiN: the film's plane changes", "rock-salt MgO with 1 Be for Mg in 16 formula units, as a (001) film clamped to the lattice of an electrode: the electrode changes", "rock-salt MgO with n times 1 Be for Mg, with its cations in a quasi-random order, as a (001) film clamped to the lattice of TiN: the share changes"], "method": "Plane-wave PAW DFT in VASP 6.6.1 (a patched build, r10), at 0 K and without spin, in a neutral periodic cell, Mg₁₅BeO₁₆. It has a cutoff of 600 eV, mostly the GW potentials, a correction for Pulay stress, and 16 k-points, moved a quarter of a step off Γ. The learned potential PET-MAD searched for distortions from 33 shaken starts, and PBEsol relaxed its lowest minimum. Each functional relaxed the atoms and the lattice itself, and went on downhill wherever a vibration at Γ was unstable, alone or with a strain, whose stiffness was taken from the learned potential. So only distortions with this cell's period were tried. The film is a bulk cell with no surfaces, which can stretch and shear out of its plane. Its strain is counted from the stress-free cell's lattice in the same functional, with the shear that its dopants' order gives it, and is positive in tension. The electrode gives only its lattice, which is relaxed in that functional without spin. The misfit is between the two crystals' lattices, each averaged to its ideal phase's symmetry. Force constants are by central differences: along all 93 directions in PBEsol, and along the soft and polar ones (16 in r²SCAN+rVV10 and 7 in the LDA) in the others, with PBEsol's between the rest. Optical permittivities and Born charges are by perturbation theory, which VASP doesn't have for meta-GGAs. So each permittivity that is labelled r²SCAN+rVV10 has that functional's structure and forces, but PBEsol's optical part and Born charges on that structure. For fields of 1 MV/cm, the atoms are relaxed at fixed strain under the field's forces on their zero-field Born charges, with the symmetry that the field leaves. Gaps are on a finer mesh through Γ. A hybrid's is for the r²SCAN+rVV10 structure, as PBEsol's gap there plus the hybrid's change from it on a coarse mesh. The dielectric-dependent hybrid is PBE0 with its share of exact exchange set to 1 over PBEsol's mean optical permittivity there.", "definitions": "Permittivities are relative and at fixed strain, for one domain with classical ions at 0 K, and have no part from moving walls, hopping defects or carriers. a, b and c are the conventional axes of the ideal rock-salt structure, as this cell deforms them. Where it shears them, values along a, b and c are along the three perpendicular directions that lie nearest to them. A mean is a third of the trace. A numerical range is for every force constant being 0.1 eV/Å² stiffer or softer, and a permittivity is given as over a value where a direction that carries a dipole is too flat to resolve. The permittivity between two fields is the change in electric displacement over the change in field, each applied to the relaxed cell. An axis's soft mode is the lowest transverse vibration that gives at least a tenth of the ions' permittivity along it, or else the one that gives most. Where several give about a tenth, a slight change in the forces can change which that is. Even with no strain, a film's plane can split equal vibrations, and so their share. A negative frequency is an imaginary one. A polar distortion is one that allows a polarisation which the ions on their ideal sites wouldn't, and may be only a dopant's off-centring. Shifts are from the nearest ideal sites, less the anions' mean shift. Their polarisation has no part from the electrons, and includes that of the atoms that move around a dopant or vacancy, which isn't ferroelectricity. Space groups hold within 0.012 Å, and coordinations are Hoppe's effective ones. A cell's framework is the bonds of the cations on Mg's sites, up to 1.3 times each one's mean length. The cell counts as its phase while it keeps most of the ideal framework's bonds, gains few others, and keeps roughly its shape, so it may be tilted, distorted, or rebuilt around a dopant.", "known_errors": ["Against measurements, where the first method is judged by marks that were set beforehand. In these checks alone, a cell with any polar distortion counts as having a 1/ε of 0, since none of the measured crystals is ferroelectric.", "1/ε of rock-salt oxides at room temperature, in r²SCAN+rVV10, PBEsol and the LDA: 4 values are off by a mean 20%, 32% and 29%, or with signs −18%, −32% and −27% (mark 20%). That passes.", "1/ε between undoped oxides or their axes, in r²SCAN+rVV10, PBEsol and the LDA: 20 changes are off by 23%, 24% and 26% of their mean size (mark 50%); the sign is right in 20, 20 and 20 of 20 (mark 80%). That passes. Scored again afterwards, with each polar cell's own permittivity: 20 changes are off by 24%, 26% and 26% of their mean size; the sign is right in 20, 19 and 20 of 20.", "1/ε with doping or alloying, in rutile, perovskites and MgO, where Al in rutile has only a sign, in r²SCAN+rVV10, PBEsol and the LDA: 7 changes are off by 132%, 122% and 136% of their mean size (mark 50%); the sign is right in 8, 5 and 7 of 10 (mark 80%). That misses. Scored again afterwards, with each polar cell's own permittivity: 7 changes are off by 62%, 72% and 63% of their mean size; the sign is right in 8, 6 and 7 of 10.", "Anatase's soft mode under strain, with no measurement on strained rutile, in r²SCAN+rVV10, PBEsol and the LDA: 3 changes are off by 113%, 121% and 62% of their mean size (mark 50%); the sign is right in 3, 3 and 3 of 3 (mark 100%). That misses.", "The permittivity in a field has no check against measurements for such oxides.", "Undoped oxides' soft modes at room temperature, in r²SCAN+rVV10, PBEsol and the LDA: 11 values are off by a mean 17%, 27% and 15%, or with signs −14%, −27% and −9% (mark 15%). That misses.", "Lattice constants from rutile to RuO₂, IrO₂ and SnO₂, in r²SCAN+rVV10, PBEsol and the LDA: 6 changes are off by 10%, 17% and 16% of their mean size (mark 20%); the sign is right in 6, 6 and 6 of 6 (mark 100%). That passes.", "Undoped oxides' lattice constants at room temperature, in r²SCAN+rVV10, PBEsol and the LDA: 12 values are off by a mean 0.2%, 0.3% and 1.2%, or with signs −0.2%, −0.3% and −1.2% (mark 0.5%). That passes.", "Undoped oxides' optical permittivity, which for the first method is PBEsol's on its structure, in r²SCAN+rVV10, PBEsol and the LDA: 7 values are off by a mean 15%, 16% and 15%, or with signs 15%, 16% and 15% (mark 10%). That misses.", "Undoped oxides' gaps, mostly optical ones, in HSE06, the dielectric-dependent hybrid, r²SCAN+rVV10, PBEsol and the LDA: 18 values are off by a mean 8%, 6%, 29%, 42% and 40%, or with signs −2.6%, 3.0%, −29%, −42% and −40% (mark 10%); 11 changes are off by 38%, 20%, 38%, 48% and 43% of their mean size (mark 50%); the sign is right in 10, 11, 10, 9 and 10 of 11 (mark 80%). That passes.", "Measured films of about Mg₁₃Be₃O₁₆ have a permittivity of 18 (Lee and others), nearly twice MgO's, which this method misses: r²SCAN+rVV10 gives about 9.6, against MgO's 9.5.", "A finer k-mesh moved a soft mode's force constant by up to 0.1 eV/Å² in rutile, anatase and SrTiO₃, which is about 3% of a permittivity of 100, and 30% of one of 1,000. Equivalent axes can differ by as much. Four cases were repeated whole on finer meshes, which moved their gaps by under 1%.", "In the first 63 repeats in Quantum ESPRESSO, with other potentials, PBEsol's 1/ε differed by a median 3%. Soft crystals differed more: KTaO₃'s permittivity was about 330 here and 2,500 there, and BaO's 109 and 75.", "A doped cell is one arrangement, and not an average over them. So the arrangement, and the cell's shape, can decide the sign of a change, and of a trend with the share.", "The learned potential slightly favours polar forms. Of the first 135 cells that were searched again from another seed, two ended lower, by 1 and 4 meV per formula unit. "], "static_permittivity_normal_to_the_film": {"r²SCAN+rVV10": 9.0, "PBEsol": 10.3, "LDA": 9.5}, "static_permittivity_along_a_b_c": {"r²SCAN+rVV10": [10.8, 10.8, 9.0], "PBEsol": [10.6, 10.6, 10.3], "LDA": [10.4, 10.4, 9.5]}, "mean_static_permittivity": {"r²SCAN+rVV10": 10.2, "PBEsol": 10.5, "LDA": 10.1}, "principal_static_permittivities": {"r²SCAN+rVV10": [8.97, 10.7, 11.0], "PBEsol": [10.2, 10.4, 11.0], "LDA": [9.4, 10.2, 10.7]}, "optical_permittivity_along_a_b_c": {"PBEsol on the r²SCAN+rVV10 structure": [3.21, 3.21, 3.17], "PBEsol": [3.2, 3.2, 3.2], "LDA": [3.15, 3.15, 3.13]}, "normal to the film": {"static_permittivity's_numerical_range": {"r²SCAN+rVV10": [8.95, 9.06], "PBEsol": [10.3, 10.4], "LDA": [9.44, 9.57]}, "permittivity_between_fields_of_±1_MV_per_cm": {"r²SCAN+rVV10": 8.99, "PBEsol": 10.3, "LDA": 9.51}, "polarisation_gained_in_each_field_uC_per_cm2": {"r²SCAN+rVV10": [0.71, 0.71], "PBEsol": [0.82, 0.83], "LDA": [0.75, 0.76]}, "energy_stored_in_each_field_J_per_cm3": {"r²SCAN+rVV10": [0.35, 0.35], "PBEsol": [0.41, 0.42], "LDA": [0.37, 0.38]}}, "soft_mode_along_a_b_c_per_cm": {"r²SCAN+rVV10": [353, 353, 410], "PBEsol": [372, 372, 372], "LDA": [385, 385, 407]}, "its_share_of_the_ions'_permittivity": {"r²SCAN+rVV10": [0.11, 0.11, 0.16], "PBEsol": [0.14, 0.14, 0.13], "LDA": [0.15, 0.15, 0.11]}, "the_cell's_lowest_and_highest_optical_vibration_per_cm": {"PBEsol": [192, 687]}, "gap_eV": {"r²SCAN+rVV10": 5.43, "PBEsol": 4.51, "LDA": 4.84, "HSE06": 6.34, "dielectric-dependent hybrid": 7.73}, "dielectric-dependent_hybrid's_share_of_exact_exchange": 0.313, "space_group": {"r²SCAN+rVV10": "Cm, with a polar distortion", "PBEsol": "Cm, with a polar distortion", "LDA": "Cm, with a polar distortion"}, "a_b_c_A": {"r²SCAN+rVV10": [4.224, 4.224, 4.145], "PBEsol": [4.204, 4.204, 4.192], "LDA": [4.174, 4.174, 4.13]}, "angles_deg": {"r²SCAN+rVV10": [90.2, 89.8, 90.2], "PBEsol": [90.2, 89.8, 90.2], "LDA": [90.2, 89.8, 90.2]}, "volume_per_formula_unit_A3": {"r²SCAN+rVV10": 18.49, "PBEsol": 18.52, "LDA": 17.99}, "mean_polar_shift_of_Mg_along_a_b_c_A": {"r²SCAN+rVV10": [0.02, -0.02, 0.015], "PBEsol": [0.018, -0.018, 0.017], "LDA": [0.018, -0.018, 0.015]}, "polarisation_of_the_ions'_shifts_by_formal_charges_uC_per_cm2": {"r²SCAN+rVV10": 12.0, "PBEsol": 11.1, "LDA": 10.9}, "as_a_film": {"normal_along_a_b_c": [0.0, 0.0, 1.0], "electrode's_a_A": {"r²SCAN+rVV10": [4.224], "PBEsol": [4.204], "LDA": [4.174]}, "strain_of_a_that_sets_the_plane_percent": {"r²SCAN+rVV10": [1.18], "PBEsol": [0.17], "LDA": [0.66]}, "mean_stress_in_the_plane_GPa": {"r²SCAN+rVV10": 3.5, "PBEsol": 0.5, "LDA": 2.1}, "energy_over_the_stress-free_cell_meV_per_formula_unit": {"r²SCAN+rVV10": 4.9, "PBEsol": 0.1, "LDA": 1.5}}, "what_explains_them_in_r²SCAN+rVV10": {"by_element": {"Mg": {"mean_bond_A": 2.096, "shortest_bond_A": 2.023, "coordination": 5.9, "largest_shift_A": 0.1, "mean_PBEsol_born_charge_along_a_b_c_e": [1.97, 1.97, 1.96]}, "Be": {"mean_bond_A": 1.663, "shortest_bond_A": 1.662, "coordination": 3.0, "largest_shift_A": 0.63, "mean_PBEsol_born_charge_along_a_b_c_e": [2.0, 2.0, 2.05]}, "O": {"largest_shift_A": 0.15, "mean_PBEsol_born_charge_along_a_b_c_e": [-1.98, -1.98, -1.96]}}, "framework's_bonds": {"ideal": 96, "lost": 3, "new": 0}, "valence_edge": {"over_the_mean_potential_at_the_oxygen_cores_eV": 121.45, "elements'_shares": {"O": 0.98}}, "conduction_edge": {"over_the_mean_potential_at_the_oxygen_cores_eV": 126.88, "elements'_shares": {"O": 0.5, "Mg": 0.43, "Be": 0.06}}}, "changes": {"from": "rock-salt MgO with 1 Be for Mg in 16 formula units, as a (001) film at 0% biaxial strain", "1000 over the static permittivity normal to the film": {"r²SCAN+rVV10": 9.1, "PBEsol": 1.4, "LDA": 4.8, "methods_agree_on_the_sign": "yes"}, "1000 over the mean static permittivity": {"r²SCAN+rVV10": -4.2, "PBEsol": -0.3, "LDA": -1.5, "methods_agree_on_the_sign": "too close to tell"}, "the permittivity between fields of ±1 MV/cm normal to the film": {"r²SCAN+rVV10": -0.81, "PBEsol": -0.2, "LDA": -0.44, "methods_agree_on_the_sign": "too close to tell"}, "the gap, in eV": {"r²SCAN+rVV10": -0.16, "PBEsol": -0.02, "LDA": -0.09, "HSE06": -0.18, "dielectric-dependent hybrid": -0.2, "methods_agree_on_the_sign": "too close to tell"}}, "r²SCAN+rVV10_structure": {"cell_A": [[4.225, 4.207, 4.145], [4.207, 4.225, -4.145], [-4.241, 4.241, -4.161]], "fractional_positions": {"Mg": "0.2495 0.9944 0.7469; 0.0052 0.2509 0.2450; 0.0065 0.9982 0.0092; 0.9988 0.7447 0.7573; 0.9938 0.5062 0.4902; 0.5056 0.2505 0.7469; 0.2491 0.4948 0.2450; 0.2502 0.7493 0.5016; 0.4940 0.0060 0.4892; 0.7453 0.0060 0.2523; 0.7507 0.2498 0.5016; 0.7553 0.5012 0.7573; 0.4940 0.7547 0.2523; 0.5018 0.4935 0.0092; 0.7478 0.7522 0.9999", "Be": "0.2470 0.2530 0.9172", "O": "0.0024 0.9956 0.5075; 0.0214 0.2507 0.7644; 0.9929 0.5071 0.0002; 0.4781 0.0219 0.9930; 0.2498 0.9894 0.2613; 0.5044 0.4976 0.5075; 0.9964 0.7512 0.2526; 0.2493 0.4786 0.7644; 0.2498 0.2502 0.5001; 0.5106 0.2502 0.2613; 0.7525 0.0011 0.7553; 0.4989 0.7475 0.7553; 0.2501 0.7493 0.0015; 0.7488 0.5036 0.2526; 0.7507 0.2499 0.0015; 0.7493 0.7507 0.5004"}}, "run_times": ["a search with the learned potential PET-MAD, 3 runs (8 to 32 atoms): 23 to 52 s each on 16 vCPUs (AMD EPYC, Intel Xeon).", "PBEsol relaxation in VASP, 4 runs (32 atoms): 69 to 150 s each on 32 vCPUs (AMD EPYC).", "PBEsol forces on displaced atoms in VASP, 11 runs (32 atoms): 300 to 604 s each on 32 vCPUs (AMD EPYC, Intel Xeon).", "PBEsol relaxation in VASP (8 atoms): 242 s on 16 vCPUs (AMD EPYC).", "r²SCAN+rVV10 relaxation in VASP, 2 runs (32 atoms): 354 to 566 s each on 32 vCPUs (AMD EPYC).", "PBEsol permittivity and Born charges by perturbation theory in VASP, 3 runs (32 atoms): 313 to 355 s each on 32 vCPUs (AMD EPYC).", "r²SCAN+rVV10 forces on displaced atoms in VASP, 16 runs (32 atoms): 198 to 731 s each on 32 vCPUs (AMD EPYC, Intel Xeon).", "r²SCAN+rVV10 relaxation in VASP (8 atoms): 572 s on 16 vCPUs (AMD EPYC).", "r²SCAN+rVV10 relaxation under constant forces in VASP, 2 runs (32 atoms): 318 to 417 s each on 32 vCPUs (AMD EPYC, Intel Xeon).", "r²SCAN+rVV10 levels on a fine mesh in VASP (32 atoms): 128 s on 32 vCPUs (AMD EPYC).", "PBEsol relaxation under constant forces in VASP, 2 runs (32 atoms): 126 to 133 s each on 32 vCPUs (AMD EPYC).", "PBEsol levels on a fine mesh in VASP, 3 runs (32 atoms): 85 to 110 s each on 32 vCPUs (AMD EPYC).", "LDA relaxation in VASP, 2 runs (32 atoms): 91 to 99 s each on 32 vCPUs (AMD EPYC, Intel Xeon).", "LDA forces on displaced atoms in VASP, 4 runs (32 atoms): 95 to 171 s each on 32 vCPUs (AMD EPYC, Intel Xeon).", "LDA relaxation in VASP (8 atoms): 211 s on 16 vCPUs (AMD EPYC).", "LDA permittivity and Born charges by perturbation theory in VASP (32 atoms): 333 s on 32 vCPUs (AMD EPYC).", "LDA relaxation under constant forces in VASP, 2 runs (32 atoms): 81 to 107 s each on 32 vCPUs (AMD EPYC, Intel Xeon).", "LDA levels on a fine mesh in VASP (32 atoms): 81 s on 32 vCPUs (AMD EPYC).", "HSE06 single point in VASP, 2 runs (32 atoms): 422 to 1,023 s each on 32 vCPUs (AMD EPYC, Intel Xeon).", "dielectric-dependent hybrid single point in VASP (32 atoms): 477 s on 32 vCPUs (AMD EPYC)."]}